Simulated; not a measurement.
{"formula": "CaAu8Ga4", "space_group": "I4/mmm", "property": "Mössbauer parameters", "of": {"nucleus": "197Au"}, "method": {"name": "r²SCAN", "program": "dft", "known_error": "Those of linear gold(I) were 11 to 38% too small, and those of square-planar gold(III) up to 1.9 mm/s off, most of all where the measured one is near zero."}, "notes": ["Spin–orbit coupling is left out, which can move the gradients at and beside Au. In our tests it moved some heavy elements' by next to nothing, and Bi's in Bi₂Se₃ by over half."], "caution": "Some of these results are doubtful; see the notes after them.", "structure": {"cell": {"a": 9.143, "c": 5.597}, "sites": [["Ca", "2a", 0, 0, 0], ["Au", "8i", 0.3266, 0, 0], ["Au", "8j", 0.279, 0.5, 0], ["Ga", "8f", 0.25, 0.25, 0.25]], "relaxed_in": "r²SCAN", "starting_structure": "a calculated one from the Alexandria database"}, "values": {"sites": {"Au1": {"isomer_shift_mm_per_s": null, "quadrupole_splitting_mm_per_s": 1.16, "Vzz_1e21_V_per_m2": 10.7, "asymmetry": 0.41, "Vzz_axis": "at right angles to c (towards a neighbouring Ca)"}, "Au2": {"isomer_shift_mm_per_s": null, "quadrupole_splitting_mm_per_s": -0.49, "Vzz_1e21_V_per_m2": -4.54, "asymmetry": 0.21, "Vzz_axis": "at right angles to c"}}}, "ground_state": {"method": "r²SCAN", "program": "dft", "energy_above_hull_meV_per_atom": 63, "magnetic_order": "none"}, "notes_on_the_results": {"notes": ["The parameters are for atoms at rest. Velocities are for the γ ray of 77.3 keV. The splitting has the sign of eQVzz, for the ground level's tabulated quadrupole moment Q of +547 mb (Stone, IAEA, INDC(NDS)-0833, 2021). A site's number counts its element's sites in the structure's order.", "At Au1 the isomer shift comes out as +1.94 mm/s.", "At Au1, a coarser mesh of k-points changes the quadrupole splitting by 0.09 mm/s.", "At Au2 the isomer shift comes out as +1.22 mm/s.", "At Au2, a coarser mesh of k-points changes the quadrupole splitting by 0.07 mm/s.", "By Löwdin's projections in the DFT code, Au1's d orbitals hold 9.69 electrons, and dxy + dx²−y² − (dxz + dyz)/2 − dz² is −0.05, with z along the axis of Vzz; Au2's d orbitals hold 9.66 electrons, and dxy + dx²−y² − (dxz + dyz)/2 − dz² is +0.08, with z along the axis of Vzz. These counts move charge from anions to cations, so they compare only between sites with like neighbours, and to about 0.03 electron. A positive imbalance makes Vzz more positive, but uneven p orbitals, which aren't counted, often outweigh it.", "The isomer shift is against a source in Pt, from the density at the nucleus by a straight line that is fitted to the measured shifts of 12 sites. It misses those by nearly a fifth of their range, so the shift isn't given as a value."]}, "run_times": {"this_property": ["r²SCAN single point with electric field gradients (13 atoms, 864 k-points): 90 s on 4 vCPUs (Intel Xeon).", "r²SCAN single point with electric field gradients on a coarser k-mesh as a check (13 atoms, 384 k-points): 54 s on 4 vCPUs (Intel Xeon).", "r²SCAN single point (13 atoms, 384 k-points): 88 s on 4 vCPUs (Intel Xeon).", "Together these used 15 vCPU-minutes."]}}